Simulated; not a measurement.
{"formula": "WMoTe4", "space_group": "Cmm2", "property": "band gap", "method": {"name": "HSE06, without phonons or spin–orbit coupling, but for the values that name the coupling", "program": "dft", "known_error": "In our tests on 150 semiconductors to which it gave 1 to 4 eV, HSE06 missed the measured gap by 0.3 eV on average, and was up to about 1 eV too narrow in ionic ones."}, "notes": ["HSE06's band edges were sought on its k-mesh, at points where the ground state's bands lie at or near their edges, and where its own levels pointed to a narrower gap. So a place that symmetry doesn't fix is usually taken from those bands, and is only rough.", "The change that spin–orbit coupling makes to the gap is from HSE06 made self-consistent with it.", "In our tests on 16 gaps under 4 eV, HSE06 with the coupling was 0.2 eV narrower than measured on average, and it can be 1 eV narrower in an ionic crystal.", "Coordinates of k are in the reciprocal axes of the conventional cell."], "caution": "The crystal's structure or ground state is in some doubt; see the notes after the results.", "values": {"band_gap_eV": 1.37, "gap_type": "indirect", "valence_top_at": "near k = (0.32, 1, 0)", "conduction_bottom_at": "near k = (0.21, 0, 0.43)", "least_direct_gap_eV": 1.45, "least_direct_gap_at": "near k = (0.33, 1, 0)", "band_gap_with_spin_orbit_eV": 1.07, "least_direct_gap_with_spin_orbit_eV": 1.16}, "structure": {"cell": {"a": 3.553, "b": 14.522, "c": 6.121}, "sites": [["W", "2a", 0, 0, 0], ["Mo", "2b", 0, 0.5, 0.4983], ["Te", "4e", 0, 0.1238, 0.3332], ["Te", "4e", 0, 0.3766, 0.8327]], "relaxed_in": "r²SCAN+rVV10", "starting_structure": "a calculated one from the Open Quantum Materials Database"}, "ground_state": {"method": "r²SCAN+rVV10", "program": "dft", "energy_above_hull_meV_per_atom": 25, "band_gap_eV": 1.04, "band_gap_with_spin_orbit_eV": 0.85, "magnetic_order": "none"}, "notes_on_the_results": {"notes": ["The remaining notes are on the crystal's structure and ground state.", "Another structure of this formula, one from Alexandria in space group Cm, lies 16 meV per atom below the crystal."]}, "run_times": {"this_property": ["HSE06 single point with band energies, 2 runs (6 atoms): 12 s (36 k-points, bands at 4 k-points) and 34 s (135 k-points, bands at 11 k-points) on 16 vCPUs (AMD EPYC).", "HSE06+SOC single point with band energies (6 atoms, 36 k-points, bands at 4 k-points): 1.7 min on 16 vCPUs (AMD EPYC).", "Together these used 39 vCPU-minutes."]}}